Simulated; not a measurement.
{"formula": "PdSe2", "space_group": "Pa-3", "property": "Bader charges", "method": {"name": "r²SCAN, with Bader's analysis of the density", "program": "our DFT code", "known_error": "In our tests on over 100 crystals, our DFT code's and VASP's mean charges of an element differed by 0.01 e in the median, and by about 0.3 e at most, in perchlorates, where our DFT code's match a calculation with all the electrons."}, "notes": ["A Bader charge is not an oxidation state: in a salt it's usually smaller, and in an alloy it also counts how the atoms share the space.", "Our own script averages the atoms' charges, and gives any maximum of the density on a bond between two like atoms of a non-metal or metalloid to those atoms.", "Electrons between the atoms, as in an electride, count as an atom's unless the density has a maximum there."], "caution": "The crystal's structure or ground state is in some doubt; see the notes after the results.", "values": {"mean_charges_e": {"Pd": 0.22, "Se": -0.11}, "mean_basin_volumes_Å3": {"Pd": 17.2, "Se": 21.7}}, "structure": {"cell": {"a": 6.237}, "sites": [["Pd", "4a", 0, 0, 0], ["Se", "8c", 0.3893, 0.3893, 0.3893]], "relaxed_in": "r²SCAN", "starting_structure": "a calculated one from the Materials Cloud three-dimensional crystals database, as copied in the data set Massive Atomic Diversity"}, "ground_state": {"method": "r²SCAN", "program": "our DFT code", "energy_above_hull_meV_per_atom": 43, "magnetic_order": "none"}, "notes_on_the_results": {"notes": ["The remaining notes are on the crystal's structure and ground state.", "The crystal lies 43 meV per atom above another structure of this formula, a measured one (COD 1539273) in space group Pbca."]}, "run_times": {"this_property": ["Our DFT code, r²SCAN single point with Bader charges (12 atoms, 432 k-points): 48 s on 4 vCPUs (Intel Xeon)."]}}